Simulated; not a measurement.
{"material": "amorphous Ta₀.₉Y₀.₁O₂.₄ on GaN", "family": "amorphous insulators on GaN and silicon carbide", "design": {"channel": "GaN", "host": "Ta", "guest": "Y", "share": 0.1, "nitrogen": 0}, "what": "one periodic stack of amorphous Ta₀.₉Y₀.₁O₂.₄ and GaN(0001), with two interfaces", "formula": "Ga120Ta27Y3H18N120O81", "method": "Quenched from the melt with the learned potential PET-MAD, and partly relaxed in r²SCAN with the channel's inner planes held. The barriers use this stack's line-up, HSE06 edges for the channel, and dielectric-dependent PBE0 edges for the vibrating glass. The channel is two mirrored halves, whose backs are capped with hydrogen and face each other across a gap.", "check_against_measurements": {"summary": "Barriers for holes were compared with 18 photoemission values from three groups, mostly of simple oxides on GaN. A change of insulator within one group's values was 0.63 eV off, against 1.03 eV for predicting no change, but among the metal oxides alone it was hardly better than predicting no change. Barriers for electrons failed the same check (1.6 eV off, no better than no change), and oxynitrides, the interface's own dipole and the other properties are unchecked.", "properties": {"barrier for holes": {"bar": "missed, with an error in a change of 0.63 eV, where 0.5 was allowed and predicting no change gives 1.03", "least_change_taken_as_resolved": "0.65 eV"}}, "failed": {"barrier for electrons": "an error in a change of 1.63 eV, against a bar of 0.50 and 1.60 for predicting no change"}}, "known_limit": "Against 12 measured cases on GaN and SiC, ten of this method's conduction edges were within about 0.8 eV, as often high as low. MgO's was about 3 eV too low, and that of an oxide of Al and Ti 1.5 eV too high. So a change in the barrier for electrons between insulators was no better than predicting none.", "caveats": ["By our own rule, a cell is partly crystallised if its cations' strongest Bragg peak is over half a perfect crystal's. Glassy ones have 0.15 to 0.4 of it, and some lie between.", "The hybrid's gaps of these glasses can miss those of real films by about 2 eV either way. Silica's is 9.9 eV against a measured 8.9 (Afanas'ev and Stesmans, 2000), and MgO's barriers on GaN are 2.3 eV for holes and 0.1 for electrons, against a measured 1.2 and 2.8 (Supardan and colleagues, 2019)."], "against_photoemission": "This very pair wasn't compared. In the check's Ta₂O₅ on GaN, the insulator's conduction edge over the channel's valence edge is 0.78 eV above one group's measured value, and the barrier for holes is 0.44 eV above one group's measured value. This design may miss by another amount.", "quench_ps": 13.8, "partly_crystallised": false, "strongest_bragg_peak_of_the_cations": 0.206, "barriers_ev": {"electrons": 1.025, "holes": 1.388}, "r2scan_gap_at_one_k_point_ev": 2.17, "largest_force_left_ev_angstrom": 0.061, "structure_from_learned_potential": {"lattice_angstrom": [[9.567, 5.524, 0.0], [-9.567, 5.524, 0.0], [0.0, 0.0, 46.688]], "sites_fractional": [["Ga", 0.0049, 0.5034, 0.5985], ["Ga", 0.1686, 0.8341, 0.5987], ["Ga", 0.002, 0.0032, 0.6022], ["Ga", 0.1712, 0.3357, 0.6013], ["Ga", 0.3351, 0.6698, 0.6], ["Ga", 0.3381, 0.1662, 0.6021], ["Ga", 0.5043, 0.5023, 0.6027], ["Ga", 0.6713, 0.8402, 0.6018], ["Ga", 0.5025, 0.001, 0.6004], ["Ga", 0.6737, 0.3341, 0.6001], ["Ga", 0.8368, 0.6694, 0.5993], ["Ga", 0.8378, 0.1687, 0.6003], ["N", 0.169, 0.669, 0.5856], ["N", 0.3359, 0.0018, 0.5861], ["N", 0.1716, 0.1692, 0.5887], ["N", 0.339, 0.502, 0.5878], ["N", 0.503, 0.8343, 0.5874], ["N", 0.5047, 0.3356, 0.5887], ["N", 0.6683, 0.6698, 0.5886], ["N", 0.8371, 0.0017, 0.5863], ["N", 0.6696, 0.1665, 0.587], ["N", 0.8377, 0.5031, 0.5859], ["N", 0.0021, 0.8373, 0.5873], ["N", 0.0053, 0.3363, 0.587], ["Ga", 0.1671, 0.6671, 0.5445], ["Ga", 0.334, 0.0008, 0.5451], ["Ga", 0.1672, 0.1666, 0.5462], ["Ga", 0.3343, 0.5001, 0.5458], ["Ga", 0.5008, 0.8336, 0.5456], ["Ga", 0.5003, 0.3336, 0.5461], ["Ga", 0.6662, 0.6672, 0.546], ["Ga", 0.8338, 0.9999, 0.5453], ["Ga", 0.6671, 0.1663, 0.5453], ["Ga", 0.8338, 0.5003, 0.5447], ["Ga", 0.0003, 0.8345, 0.5453], ["Ga", 0.0007, 0.3332, 0.5452], ["N", 0.0, 0.5, 0.5316], ["N", 0.1667, 0.8333, 0.5316], ["N", 0.0, 0.0, 0.5316], ["N", 0.1667, 0.3333, 0.5316], ["N", 0.3333, 0.6667, 0.5316], ["N", 0.3333, 0.1667, 0.5316], ["N", 0.5, 0.5, 0.5316], ["N", 0.6667, 0.8333, 0.5316], ["N", 0.5, 0.0, 0.5316], ["N", 0.6667, 0.3333, 0.5316], ["N", 0.8333, 0.6667, 0.5316], ["N", 0.8333, 0.1667, 0.5316], ["Ga", 0.0, 0.5, 0.4897], ["Ga", 0.1667, 0.8333, 0.4897], ["Ga", 0.0, 0.0, 0.4897], ["Ga", 0.1667, 0.3333, 0.4897], ["Ga", 0.3333, 0.6667, 0.4897], ["Ga", 0.3333, 0.1667, 0.4897], ["Ga", 0.5, 0.5, 0.4897], ["Ga", 0.6667, 0.8333, 0.4897], ["Ga", 0.5, 0.0, 0.4897], ["Ga", 0.6667, 0.3333, 0.4897], ["Ga", 0.8333, 0.6667, 0.4897], ["Ga", 0.8333, 0.1667, 0.4897], ["N", 0.1667, 0.6667, 0.476], ["N", 0.3333, 1.0, 0.476], ["N", 0.1667, 0.1667, 0.476], ["N", 0.3333, 0.5, 0.476], ["N", 0.5, 0.8333, 0.476], ["N", 0.5, 0.3333, 0.476], ["N", 0.6667, 0.6667, 0.476], ["N", 0.8333, 1.0, 0.476], ["N", 0.6667, 0.1667, 0.476], ["N", 0.8333, 0.5, 0.476], ["N", 0.0, 0.8333, 0.476], ["N", 1.0, 0.3333, 0.476], ["Ga", 0.1667, 0.6667, 0.4341], ["Ga", 0.3333, 1.0, 0.4341], ["Ga", 0.1667, 0.1667, 0.4341], ["Ga", 0.3333, 0.5, 0.4341], ["Ga", 0.5, 0.8333, 0.4341], ["Ga", 0.5, 0.3333, 0.4341], ["Ga", 0.6667, 0.6667, 0.4341], ["Ga", 0.8333, 1.0, 0.4341], ["Ga", 0.6667, 0.1667, 0.4341], ["Ga", 0.8333, 0.5, 0.4341], ["Ga", 0.0, 0.8333, 0.4341], ["Ga", 1.0, 0.3333, 0.4341], ["N", 0.0, 0.5, 0.4204], ["N", 0.1667, 0.8333, 0.4204], ["N", 0.0, 0.0, 0.4204], ["N", 0.1667, 0.3333, 0.4204], ["N", 0.3333, 0.6667, 0.4204], ["N", 0.3333, 0.1667, 0.4204], ["N", 0.5, 0.5, 0.4204], ["N", 0.6667, 0.8333, 0.4204], ["N", 0.5, 0.0, 0.4204], ["N", 0.6667, 0.3333, 0.4204], ["N", 0.8333, 0.6667, 0.4204], ["N", 0.8333, 0.1667, 0.4204], ["Ga", 0.0, 0.5, 0.3784], ["Ga", 0.1667, 0.8333, 0.3784], ["Ga", 0.0, 0.0, 0.3784], ["Ga", 0.1667, 0.3333, 0.3784], ["Ga", 0.3333, 0.6667, 0.3784], ["Ga", 0.3333, 0.1667, 0.3784], ["Ga", 0.5, 0.5, 0.3784], ["Ga", 0.6667, 0.8333, 0.3784], ["Ga", 0.5, 0.0, 0.3784], ["Ga", 0.6667, 0.3333, 0.3784], ["Ga", 0.8333, 0.6667, 0.3784], ["Ga", 0.8333, 0.1667, 0.3784], ["N", 0.1667, 0.6667, 0.3647], ["N", 0.3333, 1.0, 0.3647], ["N", 0.1667, 0.1667, 0.3647], ["N", 0.3333, 0.5, 0.3647], ["N", 0.5, 0.8333, 0.3647], ["N", 0.5, 0.3333, 0.3647], ["N", 0.6667, 0.6667, 0.3647], ["N", 0.8333, 1.0, 0.3647], ["N", 0.6667, 0.1667, 0.3647], ["N", 0.8333, 0.5, 0.3647], ["N", 0.0, 0.8333, 0.3647], ["N", 1.0, 0.3333, 0.3647], ["H", 0.3333, 1.0, 0.3429], ["H", 0.1667, 0.1667, 0.3429], ["H", 0.3333, 0.5, 0.3429], ["H", 0.5, 0.8333, 0.3429], ["H", 0.6667, 0.6667, 0.3429], ["H", 0.6667, 0.1667, 0.3429], ["H", 0.8333, 0.5, 0.3429], ["H", 0.0, 0.8333, 0.3429], ["H", 1.0, 0.3333, 0.3429], ["Ga", 0.0014, 0.5001, 0.9995], ["Ga", 0.1646, 0.8364, 0.0003], ["Ga", 1.0, 0.002, 0.0003], ["Ga", 0.1674, 0.3357, 0.0009], ["Ga", 0.3292, 0.6652, 0.9997], ["Ga", 0.3353, 0.1707, 0.0026], ["Ga", 0.4995, 0.5006, 0.9985], ["Ga", 0.658, 0.8296, 0.9981], ["Ga", 0.4961, 0.9956, 0.0001], ["Ga", 0.67, 0.3363, 0.9994], ["Ga", 0.834, 0.6708, 0.9993], ["Ga", 0.8345, 0.1673, 0.0013], ["N", 0.1646, 0.6687, 0.0133], ["N", 0.3331, 0.0004, 0.0145], ["N", 0.1662, 0.169, 0.014], ["N", 0.3343, 0.5025, 0.0139], ["N", 0.4952, 0.831, 0.0141], ["N", 0.5047, 0.3365, 0.0141], ["N", 0.6668, 0.6692, 0.0128], ["N", 0.828, 0.9962, 0.0127], ["N", 0.6634, 0.1649, 0.0128], ["N", 0.8357, 0.5039, 0.0131], ["N", 0.9991, 0.8354, 0.0145], ["N", 0.0006, 0.3342, 0.0148], ["Ga", 0.1665, 0.6669, 0.0552], ["Ga", 0.3334, 0.9995, 0.0558], ["Ga", 0.1663, 0.167, 0.0558], ["Ga", 0.3342, 0.5007, 0.0554], ["Ga", 0.4995, 0.8328, 0.0555], ["Ga", 0.5015, 0.3347, 0.0555], ["Ga", 0.6668, 0.6672, 0.0547], ["Ga", 0.832, 0.9986, 0.055], ["Ga", 0.6657, 0.1665, 0.0552], ["Ga", 0.834, 0.5009, 0.0551], ["Ga", 0.9998, 0.8333, 0.0556], ["Ga", 0.0005, 0.3339, 0.0559], ["N", 0.0, 0.5, 0.0693], ["N", 0.1667, 0.8333, 0.0693], ["N", 0.0, 0.0, 0.0693], ["N", 0.1667, 0.3333, 0.0693], ["N", 0.3333, 0.6667, 0.0693], ["N", 0.3333, 0.1667, 0.0693], ["N", 0.5, 0.5, 0.0693], ["N", 0.6667, 0.8333, 0.0693], ["N", 0.5, 0.0, 0.0693], ["N", 0.6667, 0.3333, 0.0693], ["N", 0.8333, 0.6667, 0.0693], ["N", 0.8333, 0.1667, 0.0693], ["Ga", 0.0, 0.5, 0.1113], ["Ga", 0.1667, 0.8333, 0.1113], ["Ga", 0.0, 0.0, 0.1113], ["Ga", 0.1667, 0.3333, 0.1113], ["Ga", 0.3333, 0.6667, 0.1113], ["Ga", 0.3333, 0.1667, 0.1113], ["Ga", 0.5, 0.5, 0.1113], ["Ga", 0.6667, 0.8333, 0.1113], ["Ga", 0.5, 0.0, 0.1113], ["Ga", 0.6667, 0.3333, 0.1113], ["Ga", 0.8333, 0.6667, 0.1113], ["Ga", 0.8333, 0.1667, 0.1113], ["N", 0.1667, 0.6667, 0.125], ["N", 0.3333, 1.0, 0.125], ["N", 0.1667, 0.1667, 0.125], ["N", 0.3333, 0.5, 0.125], ["N", 0.5, 0.8333, 0.125], ["N", 0.5, 0.3333, 0.125], ["N", 0.6667, 0.6667, 0.125], ["N", 0.8333, 1.0, 0.125], ["N", 0.6667, 0.1667, 0.125], ["N", 0.8333, 0.5, 0.125], ["N", 0.0, 0.8333, 0.125], ["N", 1.0, 0.3333, 0.125], ["Ga", 0.1667, 0.6667, 0.1669], ["Ga", 0.3333, 1.0, 0.1669], ["Ga", 0.1667, 0.1667, 0.1669], ["Ga", 0.3333, 0.5, 0.1669], ["Ga", 0.5, 0.8333, 0.1669], ["Ga", 0.5, 0.3333, 0.1669], ["Ga", 0.6667, 0.6667, 0.1669], ["Ga", 0.8333, 1.0, 0.1669], ["Ga", 0.6667, 0.1667, 0.1669], ["Ga", 0.8333, 0.5, 0.1669], ["Ga", 0.0, 0.8333, 0.1669], ["Ga", 1.0, 0.3333, 0.1669], ["N", 0.0, 0.5, 0.1806], ["N", 0.1667, 0.8333, 0.1806], ["N", 0.0, 0.0, 0.1806], ["N", 0.1667, 0.3333, 0.1806], ["N", 0.3333, 0.6667, 0.1806], ["N", 0.3333, 0.1667, 0.1806], ["N", 0.5, 0.5, 0.1806], ["N", 0.6667, 0.8333, 0.1806], ["N", 0.5, 0.0, 0.1806], ["N", 0.6667, 0.3333, 0.1806], ["N", 0.8333, 0.6667, 0.1806], ["N", 0.8333, 0.1667, 0.1806], ["Ga", 0.0, 0.5, 0.2225], ["Ga", 0.1667, 0.8333, 0.2225], ["Ga", 0.0, 0.0, 0.2225], ["Ga", 0.1667, 0.3333, 0.2225], ["Ga", 0.3333, 0.6667, 0.2225], ["Ga", 0.3333, 0.1667, 0.2225], ["Ga", 0.5, 0.5, 0.2225], ["Ga", 0.6667, 0.8333, 0.2225], ["Ga", 0.5, 0.0, 0.2225], ["Ga", 0.6667, 0.3333, 0.2225], ["Ga", 0.8333, 0.6667, 0.2225], ["Ga", 0.8333, 0.1667, 0.2225], ["N", 0.1667, 0.6667, 0.2362], ["N", 0.3333, 1.0, 0.2362], ["N", 0.1667, 0.1667, 0.2362], ["N", 0.3333, 0.5, 0.2362], ["N", 0.5, 0.8333, 0.2362], ["N", 0.5, 0.3333, 0.2362], ["N", 0.6667, 0.6667, 0.2362], ["N", 0.8333, 1.0, 0.2362], ["N", 0.6667, 0.1667, 0.2362], ["N", 0.8333, 0.5, 0.2362], ["N", 0.0, 0.8333, 0.2362], ["N", 1.0, 0.3333, 0.2362], ["H", 0.3333, 1.0, 0.2581], ["H", 0.1667, 0.1667, 0.2581], ["H", 0.3333, 0.5, 0.2581], ["H", 0.5, 0.8333, 0.2581], ["H", 0.6667, 0.6667, 0.2581], ["H", 0.6667, 0.1667, 0.2581], ["H", 0.8333, 0.5, 0.2581], ["H", 0.0, 0.8333, 0.2581], ["H", 1.0, 0.3333, 0.2581], ["O", 0.3119, 0.9738, 0.7748], ["O", 0.1131, 0.3475, 0.741], ["Ta", 0.1465, 0.3653, 0.7794], ["Ta", 0.8493, 0.0015, 0.7773], ["O", 0.1569, 0.6748, 0.8672], ["Ta", 0.1964, 0.1505, 0.7066], ["O", 0.0116, 0.481, 0.9601], ["O", 0.8461, 0.6485, 0.639], ["O", 0.5891, 0.3764, 0.8376], ["O", 0.126, 0.7289, 0.8115], ["O", 0.2789, 0.3117, 0.8497], ["Ta", 0.9289, 0.5834, 0.731], ["O", 0.4477, 0.1144, 0.8684], ["O", 0.0164, 0.5143, 0.6398], ["O", 0.7397, 0.036, 0.8074], ["O", 0.4525, 0.3717, 0.8874], ["O", 0.1832, 0.3634, 0.6413], ["O", 0.2145, 0.3717, 0.9049], ["O", 0.7732, 0.8004, 0.8465], ["Ta", 0.1305, 0.5749, 0.8333], ["O", 0.0223, 0.3967, 0.6879], ["O", 0.2733, 0.3047, 0.7851], ["O", 0.3507, 0.6183, 0.9109], ["O", 0.9836, 0.9835, 0.798], ["O", 0.8726, 0.3921, 0.7327], ["Ta", 0.8524, 0.512, 0.6589], ["O", 0.3548, 0.1675, 0.9637], ["Ta", 0.3346, 0.1649, 0.7792], ["Ta", 0.8098, 0.2295, 0.819], ["Y", 0.58, 0.4165, 0.9298], ["O", 0.5173, 0.6382, 0.8627], ["O", 0.7239, 0.1365, 0.9153], ["O", 0.8508, 0.1956, 0.9627], ["Ta", 0.6482, 0.4531, 0.8006], ["O", 0.3459, 0.1443, 0.6413], ["O", 0.5155, 0.3021, 0.772], ["O", 0.3292, 0.1416, 0.8185], ["Ta", 0.8419, 0.0139, 0.6611], ["Ta", 0.1697, 0.8302, 0.8886], ["O", 0.0052, 0.397, 0.913], ["O", 0.3618, 0.3142, 0.6955], ["O", 0.3464, 0.874, 0.9113], ["Y", 0.5742, 0.7444, 0.8168], ["O", 0.8538, 0.1393, 0.751], ["Ta", 0.3234, 0.9782, 0.6584], ["Ta", 0.1788, 0.4764, 0.9345], ["O", 0.6905, 0.8763, 0.6408], ["O", 0.2175, 0.1239, 0.7449], ["Ta", 0.8468, 0.3225, 0.9381], ["O", 0.7995, 0.6464, 0.7361], ["Ta", 0.5328, 0.4648, 0.681], ["O", 0.457, 0.9563, 0.9598], ["O", 0.9047, 0.9395, 0.7418], ["O", 0.2973, 0.6538, 0.6382], ["Ta", 0.3455, 0.4697, 0.8761], ["Ta", 0.7481, 0.7902, 0.7249], ["Ta", 0.1722, 0.5009, 0.6609], ["O", 0.7284, 0.3557, 0.6379], ["Ta", 0.2642, 0.7858, 0.7805], ["O", 0.6922, 0.4503, 0.6862], ["Ta", 0.4132, 0.7663, 0.71], ["O", 0.0368, 0.1576, 0.6976], ["O", 0.6775, 0.6078, 0.9033], ["O", 0.7129, 0.3574, 0.9597], ["O", 0.8597, 0.7044, 0.96], ["O", 0.5745, 0.6077, 0.705], ["O", 0.3383, 0.7441, 0.7458], ["O", 0.9867, 0.0068, 0.6414], ["O", 0.4939, 0.1712, 0.9196], ["O", 0.1799, 0.3594, 0.9617], ["O", 0.9587, 0.4156, 0.8347], ["Ta", 0.9242, 0.2505, 0.7166], ["O", 0.5048, 0.4917, 0.9607], ["O", 0.166, 0.8703, 0.9611], ["O", 0.5968, 0.8402, 0.9031], ["O", 0.4035, 0.7919, 0.8035], ["O", 0.4788, 0.9943, 0.6392], ["O", 0.1783, 0.8418, 0.6384], ["O", 0.9761, 0.6191, 0.6926], ["O", 0.1829, 0.5435, 0.7913], ["O", 0.7422, 0.3719, 0.9024], ["O", 0.8781, 0.8748, 0.9072], ["O", 0.8194, 0.857, 0.6898], ["O", 0.7928, 0.1143, 0.693], ["O", 0.003, 0.9979, 0.9611], ["Ta", 0.9842, 0.8547, 0.9374], ["Ta", 0.3388, 0.0244, 0.9405], ["O", 0.3093, 0.5901, 0.6921], ["O", 0.5147, 0.5029, 0.6433], ["O", 0.2114, 0.0108, 0.6898], ["O", 0.2576, 0.524, 0.8458], ["O", 0.7266, 0.3047, 0.7982], ["Ta", 0.7037, 0.7636, 0.8862], ["Ta", 0.4135, 0.2515, 0.8535], ["Ta", 0.4621, 0.7975, 0.9333], ["O", 0.858, 0.1622, 0.6386], ["O", 0.7181, 0.1808, 0.8542], ["O", 0.188, 0.9903, 0.9142], ["O", 0.377, 0.8916, 0.6916], ["O", 0.1114, 0.8938, 0.8581], ["Ta", 0.6336, 0.1906, 0.8903], ["O", 0.3033, 0.6563, 0.9592], ["O", 0.6942, 0.8186, 0.7741], ["O", 0.018, 0.7231, 0.9106], ["Y", 0.9607, 0.8126, 0.8237], ["O", 0.5533, 0.5497, 0.8], ["O", 0.6007, 0.8426, 0.7194], ["O", 0.9851, 0.2443, 0.7992], ["O", 0.0825, 0.6882, 0.7534], ["O", 0.8256, 0.601, 0.8026], ["O", 0.593, 0.8106, 0.9602]]}, "structure_after_r2scan": {"lattice_angstrom": [[9.567, 5.524, 0.0], [-9.567, 5.524, 0.0], [0.0, 0.0, 46.688]], "sites_fractional": [["Ga", 0.0037, 0.5018, 0.5982], ["Ga", 0.1679, 0.8331, 0.5988], ["Ga", 0.0014, 0.0018, 0.602], ["Ga", 0.1701, 0.3342, 0.6017], ["Ga", 0.3332, 0.6669, 0.601], ["Ga", 0.3384, 0.1659, 0.6024], ["Ga", 0.5022, 0.4995, 0.6014], ["Ga", 0.6704, 0.8379, 0.6017], ["Ga", 0.5016, 0.9988, 0.6004], ["Ga", 0.6718, 0.3309, 0.5989], ["Ga", 0.8348, 0.6665, 0.5996], ["Ga", 0.8366, 0.1666, 0.6], ["N", 0.1685, 0.668, 0.5859], ["N", 0.3352, 0.0009, 0.5863], ["N", 0.1717, 0.1683, 0.5887], ["N", 0.3368, 0.5002, 0.5877], ["N", 0.5011, 0.8313, 0.5877], ["N", 0.5037, 0.3333, 0.5879], ["N", 0.6676, 0.6679, 0.5883], ["N", 0.8364, 0.9998, 0.5861], ["N", 0.6684, 0.1633, 0.5865], ["N", 0.8368, 0.5015, 0.5857], ["N", 0.0004, 0.8347, 0.5875], ["N", 0.0046, 0.3348, 0.587], ["Ga", 0.1673, 0.6671, 0.5446], ["Ga", 0.334, 0.0008, 0.5451], ["Ga", 0.1674, 0.1668, 0.5462], ["Ga", 0.3336, 0.5, 0.5458], ["Ga", 0.5003, 0.833, 0.5457], ["Ga", 0.4998, 0.333, 0.5457], ["Ga", 0.6664, 0.6672, 0.5458], ["Ga", 0.8337, 0.9996, 0.5452], ["Ga", 0.6668, 0.1656, 0.545], ["Ga", 0.8339, 0.5004, 0.5445], ["Ga", 0.9999, 0.8341, 0.5454], ["Ga", 0.0007, 0.333, 0.5452], ["N", 0.0, 0.5, 0.5316], ["N", 0.1667, 0.8333, 0.5316], ["N", 0.0, 0.0, 0.5316], ["N", 0.1667, 0.3333, 0.5316], ["N", 0.3333, 0.6667, 0.5316], ["N", 0.3333, 0.1667, 0.5316], ["N", 0.5, 0.5, 0.5316], ["N", 0.6667, 0.8333, 0.5316], ["N", 0.5, 0.0, 0.5316], ["N", 0.6667, 0.3333, 0.5316], ["N", 0.8333, 0.6667, 0.5316], ["N", 0.8333, 0.1667, 0.5316], ["Ga", 0.0, 0.5, 0.4897], ["Ga", 0.1667, 0.8333, 0.4897], ["Ga", 0.0, 0.0, 0.4897], ["Ga", 0.1667, 0.3333, 0.4897], ["Ga", 0.3333, 0.6667, 0.4897], ["Ga", 0.3333, 0.1667, 0.4897], ["Ga", 0.5, 0.5, 0.4897], ["Ga", 0.6667, 0.8333, 0.4897], ["Ga", 0.5, 0.0, 0.4897], ["Ga", 0.6667, 0.3333, 0.4897], ["Ga", 0.8333, 0.6667, 0.4897], ["Ga", 0.8333, 0.1667, 0.4897], ["N", 0.1667, 0.6667, 0.476], ["N", 0.3333, 1.0, 0.476], ["N", 0.1667, 0.1667, 0.476], ["N", 0.3333, 0.5, 0.476], ["N", 0.5, 0.8333, 0.476], ["N", 0.5, 0.3333, 0.476], ["N", 0.6667, 0.6667, 0.476], ["N", 0.8333, 1.0, 0.476], ["N", 0.6667, 0.1667, 0.476], ["N", 0.8333, 0.5, 0.476], ["N", 0.0, 0.8333, 0.476], ["N", 1.0, 0.3333, 0.476], ["Ga", 0.1667, 0.6667, 0.4341], ["Ga", 0.3333, 1.0, 0.4341], ["Ga", 0.1667, 0.1667, 0.4341], ["Ga", 0.3333, 0.5, 0.4341], ["Ga", 0.5, 0.8333, 0.4341], ["Ga", 0.5, 0.3333, 0.4341], ["Ga", 0.6667, 0.6667, 0.4341], ["Ga", 0.8333, 1.0, 0.4341], ["Ga", 0.6667, 0.1667, 0.4341], ["Ga", 0.8333, 0.5, 0.4341], ["Ga", 0.0, 0.8333, 0.4341], ["Ga", 1.0, 0.3333, 0.4341], ["N", 0.0, 0.5, 0.4204], ["N", 0.1667, 0.8333, 0.4204], ["N", 0.0, 0.0, 0.4204], ["N", 0.1667, 0.3333, 0.4204], ["N", 0.3333, 0.6667, 0.4204], ["N", 0.3333, 0.1667, 0.4204], ["N", 0.5, 0.5, 0.4204], ["N", 0.6667, 0.8333, 0.4204], ["N", 0.5, 0.0, 0.4204], ["N", 0.6667, 0.3333, 0.4204], ["N", 0.8333, 0.6667, 0.4204], ["N", 0.8333, 0.1667, 0.4204], ["Ga", 0.0, 0.5, 0.3784], ["Ga", 0.1667, 0.8333, 0.3784], ["Ga", 0.0, 0.0, 0.3784], ["Ga", 0.1667, 0.3333, 0.3784], ["Ga", 0.3333, 0.6667, 0.3784], ["Ga", 0.3333, 0.1667, 0.3784], ["Ga", 0.5, 0.5, 0.3784], ["Ga", 0.6667, 0.8333, 0.3784], ["Ga", 0.5, 0.0, 0.3784], ["Ga", 0.6667, 0.3333, 0.3784], ["Ga", 0.8333, 0.6667, 0.3784], ["Ga", 0.8333, 0.1667, 0.3784], ["N", 0.1667, 0.6667, 0.3647], ["N", 0.3333, 1.0, 0.3647], ["N", 0.1667, 0.1667, 0.3647], ["N", 0.3333, 0.5, 0.3647], ["N", 0.5, 0.8333, 0.3647], ["N", 0.5, 0.3333, 0.3647], ["N", 0.6667, 0.6667, 0.3647], ["N", 0.8333, 1.0, 0.3647], ["N", 0.6667, 0.1667, 0.3647], ["N", 0.8333, 0.5, 0.3647], ["N", 0.0, 0.8333, 0.3647], ["N", 1.0, 0.3333, 0.3647], ["H", 0.3333, 1.0, 0.3429], ["H", 0.1667, 0.1667, 0.3429], ["H", 0.3333, 0.5, 0.3429], ["H", 0.5, 0.8333, 0.3429], ["H", 0.6667, 0.6667, 0.3429], ["H", 0.6667, 0.1667, 0.3429], ["H", 0.8333, 0.5, 0.3429], ["H", 0.0, 0.8333, 0.3429], ["H", 1.0, 0.3333, 0.3429], ["Ga", 0.9995, 0.4987, 0.0], ["Ga", 0.1634, 0.8352, 0.0008], ["Ga", 0.9988, 0.0007, 0.0003], ["Ga", 0.1664, 0.3348, 0.0012], ["Ga", 0.3277, 0.6641, 0.0003], ["Ga", 0.3349, 0.1699, 0.0025], ["Ga", 0.498, 0.5001, 0.999], ["Ga", 0.6563, 0.8282, 0.9982], ["Ga", 0.4951, 0.9944, 0.0006], ["Ga", 0.6687, 0.3352, 0.0001], ["Ga", 0.8336, 0.6695, 1.0], ["Ga", 0.8331, 0.1668, 0.0011], ["N", 0.1631, 0.6676, 0.0136], ["N", 0.3322, 0.9997, 0.0145], ["N", 0.1656, 0.1678, 0.0138], ["N", 0.3327, 0.5015, 0.0142], ["N", 0.494, 0.8299, 0.0144], ["N", 0.5035, 0.3356, 0.0143], ["N", 0.6662, 0.6685, 0.0129], ["N", 0.8272, 0.9957, 0.0124], ["N", 0.6625, 0.1639, 0.0131], ["N", 0.8346, 0.5026, 0.0135], ["N", 0.9986, 0.8351, 0.0147], ["N", 0.9992, 0.333, 0.0149], ["Ga", 0.1662, 0.6668, 0.0554], ["Ga", 0.3333, 0.9996, 0.0559], ["Ga", 0.1662, 0.1668, 0.0557], ["Ga", 0.3338, 0.5006, 0.0556], ["Ga", 0.4994, 0.8327, 0.0557], ["Ga", 0.5012, 0.3345, 0.0557], ["Ga", 0.6666, 0.6671, 0.0548], ["Ga", 0.8319, 0.9986, 0.0549], ["Ga", 0.6656, 0.1663, 0.0553], ["Ga", 0.8338, 0.5008, 0.0553], ["Ga", 0.9997, 0.8333, 0.0558], ["Ga", 0.0002, 0.3337, 0.056], ["N", 0.0, 0.5, 0.0693], ["N", 0.1667, 0.8333, 0.0693], ["N", 0.0, 0.0, 0.0693], ["N", 0.1667, 0.3333, 0.0693], ["N", 0.3333, 0.6667, 0.0693], ["N", 0.3333, 0.1667, 0.0693], ["N", 0.5, 0.5, 0.0693], ["N", 0.6667, 0.8333, 0.0693], ["N", 0.5, 0.0, 0.0693], ["N", 0.6667, 0.3333, 0.0693], ["N", 0.8333, 0.6667, 0.0693], ["N", 0.8333, 0.1667, 0.0693], ["Ga", 0.0, 0.5, 0.1113], ["Ga", 0.1667, 0.8333, 0.1113], ["Ga", 0.0, 0.0, 0.1113], ["Ga", 0.1667, 0.3333, 0.1113], ["Ga", 0.3333, 0.6667, 0.1113], ["Ga", 0.3333, 0.1667, 0.1113], ["Ga", 0.5, 0.5, 0.1113], ["Ga", 0.6667, 0.8333, 0.1113], ["Ga", 0.5, 0.0, 0.1113], ["Ga", 0.6667, 0.3333, 0.1113], ["Ga", 0.8333, 0.6667, 0.1113], ["Ga", 0.8333, 0.1667, 0.1113], ["N", 0.1667, 0.6667, 0.125], ["N", 0.3333, 1.0, 0.125], ["N", 0.1667, 0.1667, 0.125], ["N", 0.3333, 0.5, 0.125], ["N", 0.5, 0.8333, 0.125], ["N", 0.5, 0.3333, 0.125], ["N", 0.6667, 0.6667, 0.125], ["N", 0.8333, 1.0, 0.125], ["N", 0.6667, 0.1667, 0.125], ["N", 0.8333, 0.5, 0.125], ["N", 0.0, 0.8333, 0.125], ["N", 1.0, 0.3333, 0.125], ["Ga", 0.1667, 0.6667, 0.1669], ["Ga", 0.3333, 1.0, 0.1669], ["Ga", 0.1667, 0.1667, 0.1669], ["Ga", 0.3333, 0.5, 0.1669], ["Ga", 0.5, 0.8333, 0.1669], ["Ga", 0.5, 0.3333, 0.1669], ["Ga", 0.6667, 0.6667, 0.1669], ["Ga", 0.8333, 1.0, 0.1669], ["Ga", 0.6667, 0.1667, 0.1669], ["Ga", 0.8333, 0.5, 0.1669], ["Ga", 0.0, 0.8333, 0.1669], ["Ga", 1.0, 0.3333, 0.1669], ["N", 0.0, 0.5, 0.1806], ["N", 0.1667, 0.8333, 0.1806], ["N", 0.0, 0.0, 0.1806], ["N", 0.1667, 0.3333, 0.1806], ["N", 0.3333, 0.6667, 0.1806], ["N", 0.3333, 0.1667, 0.1806], ["N", 0.5, 0.5, 0.1806], ["N", 0.6667, 0.8333, 0.1806], ["N", 0.5, 0.0, 0.1806], ["N", 0.6667, 0.3333, 0.1806], ["N", 0.8333, 0.6667, 0.1806], ["N", 0.8333, 0.1667, 0.1806], ["Ga", 0.0, 0.5, 0.2225], ["Ga", 0.1667, 0.8333, 0.2225], ["Ga", 0.0, 0.0, 0.2225], ["Ga", 0.1667, 0.3333, 0.2225], ["Ga", 0.3333, 0.6667, 0.2225], ["Ga", 0.3333, 0.1667, 0.2225], ["Ga", 0.5, 0.5, 0.2225], ["Ga", 0.6667, 0.8333, 0.2225], ["Ga", 0.5, 0.0, 0.2225], ["Ga", 0.6667, 0.3333, 0.2225], ["Ga", 0.8333, 0.6667, 0.2225], ["Ga", 0.8333, 0.1667, 0.2225], ["N", 0.1667, 0.6667, 0.2362], ["N", 0.3333, 1.0, 0.2362], ["N", 0.1667, 0.1667, 0.2362], ["N", 0.3333, 0.5, 0.2362], ["N", 0.5, 0.8333, 0.2362], ["N", 0.5, 0.3333, 0.2362], ["N", 0.6667, 0.6667, 0.2362], ["N", 0.8333, 1.0, 0.2362], ["N", 0.6667, 0.1667, 0.2362], ["N", 0.8333, 0.5, 0.2362], ["N", 0.0, 0.8333, 0.2362], ["N", 1.0, 0.3333, 0.2362], ["H", 0.3333, 1.0, 0.2581], ["H", 0.1667, 0.1667, 0.2581], ["H", 0.3333, 0.5, 0.2581], ["H", 0.5, 0.8333, 0.2581], ["H", 0.6667, 0.6667, 0.2581], ["H", 0.6667, 0.1667, 0.2581], ["H", 0.8333, 0.5, 0.2581], ["H", 0.0, 0.8333, 0.2581], ["H", 1.0, 0.3333, 0.2581], ["O", 0.2849, 0.9573, 0.7747], ["O", 0.0937, 0.3174, 0.738], ["Ta", 0.1325, 0.3537, 0.7765], ["Ta", 0.8049, 0.9798, 0.7809], ["O", 0.1787, 0.6843, 0.8661], ["Ta", 0.1771, 0.1347, 0.706], ["O", 0.0047, 0.4788, 0.9605], ["O", 0.8344, 0.6338, 0.6391], ["O", 0.572, 0.3665, 0.8379], ["O", 0.0912, 0.7114, 0.8093], ["O", 0.2604, 0.2933, 0.8503], ["Ta", 0.9089, 0.5586, 0.7298], ["O", 0.4394, 0.103, 0.8681], ["O", 0.009, 0.5077, 0.6393], ["O", 0.7302, 0.0672, 0.807], ["O", 0.4337, 0.3513, 0.8882], ["O", 0.1752, 0.3557, 0.6418], ["O", 0.1967, 0.3605, 0.9055], ["O", 0.7568, 0.7783, 0.8502], ["Ta", 0.155, 0.5935, 0.8314], ["O", 0.0036, 0.374, 0.6867], ["O", 0.2545, 0.2883, 0.785], ["O", 0.341, 0.6083, 0.9122], ["O", 0.9476, 0.9707, 0.7998], ["O", 0.8519, 0.3678, 0.7318], ["Ta", 0.8391, 0.4945, 0.6583], ["O", 0.3564, 0.1647, 0.9636], ["Ta", 0.3155, 0.1534, 0.7789], ["Ta", 0.8163, 0.2558, 0.8187], ["Y", 0.5602, 0.3983, 0.9314], ["O", 0.5066, 0.6142, 0.8678], ["O", 0.7228, 0.1353, 0.914], ["O", 0.842, 0.1923, 0.9625], ["Ta", 0.6255, 0.442, 0.8002], ["O", 0.3534, 0.1491, 0.6419], ["O", 0.4971, 0.2874, 0.7715], ["O", 0.3129, 0.1264, 0.8182], ["Ta", 0.8417, 0.0113, 0.6607], ["Ta", 0.1679, 0.8288, 0.8879], ["O", 0.9969, 0.398, 0.9132], ["O", 0.3402, 0.2997, 0.6951], ["O", 0.3435, 0.8682, 0.9123], ["Y", 0.5106, 0.6892, 0.8227], ["O", 0.8292, 0.1138, 0.7497], ["Ta", 0.3236, 0.9775, 0.6585], ["Ta", 0.1688, 0.4726, 0.9354], ["O", 0.691, 0.8691, 0.6407], ["O", 0.1961, 0.1056, 0.7442], ["Ta", 0.8389, 0.321, 0.9381], ["O", 0.7759, 0.6156, 0.7332], ["Ta", 0.5129, 0.4358, 0.6783], ["O", 0.4543, 0.9517, 0.9605], ["O", 0.8325, 0.8845, 0.7463], ["O", 0.2903, 0.6425, 0.639], ["Ta", 0.3292, 0.4485, 0.877], ["Ta", 0.7274, 0.7582, 0.7187], ["Ta", 0.1569, 0.4896, 0.6613], ["O", 0.7219, 0.34, 0.6366], ["Ta", 0.2305, 0.7697, 0.7791], ["O", 0.6742, 0.4248, 0.6847], ["Ta", 0.3982, 0.7611, 0.7104], ["O", 0.0097, 0.1274, 0.6961], ["O", 0.6698, 0.5931, 0.9069], ["O", 0.7057, 0.3543, 0.9604], ["O", 0.862, 0.6993, 0.9607], ["O", 0.5556, 0.583, 0.701], ["O", 0.3379, 0.7527, 0.7473], ["O", 0.9901, 0.0082, 0.641], ["O", 0.4889, 0.1622, 0.9195], ["O", 0.1708, 0.354, 0.962], ["O", 0.9815, 0.4312, 0.8335], ["Ta", 0.9021, 0.2265, 0.7166], ["O", 0.4943, 0.4867, 0.9613], ["O", 0.1649, 0.8655, 0.9614], ["O", 0.5893, 0.8313, 0.9039], ["O", 0.3416, 0.7551, 0.8095], ["O", 0.4764, 0.9888, 0.6391], ["O", 0.1783, 0.8423, 0.6384], ["O", 0.9631, 0.5987, 0.6921], ["O", 0.1709, 0.5326, 0.7864], ["O", 0.7331, 0.3691, 0.904], ["O", 0.8717, 0.8637, 0.9088], ["O", 0.8252, 0.8438, 0.6874], ["O", 0.7724, 0.0934, 0.6918], ["O", 0.0026, 0.9921, 0.9611], ["Ta", 0.9835, 0.8477, 0.9379], ["Ta", 0.3366, 0.0171, 0.9408], ["O", 0.2834, 0.5847, 0.6942], ["O", 0.5032, 0.4852, 0.6413], ["O", 0.202, 0.0023, 0.6889], ["O", 0.2774, 0.5271, 0.8423], ["O", 0.7323, 0.3295, 0.7972], ["Ta", 0.6948, 0.7479, 0.8893], ["Ta", 0.3974, 0.2346, 0.8531], ["Ta", 0.4548, 0.7888, 0.9339], ["O", 0.8546, 0.1572, 0.6383], ["O", 0.7256, 0.2096, 0.8541], ["O", 0.1867, 0.9851, 0.9139], ["O", 0.374, 0.8944, 0.6919], ["O", 0.0978, 0.8816, 0.8578], ["Ta", 0.6305, 0.1904, 0.89], ["O", 0.2966, 0.6516, 0.9603], ["O", 0.6458, 0.8139, 0.7882], ["O", 0.0199, 0.7172, 0.9102], ["Y", 0.9348, 0.801, 0.8248], ["O", 0.5109, 0.5186, 0.8006], ["O", 0.5835, 0.8142, 0.7169], ["O", 0.9757, 0.2465, 0.7973], ["O", 0.0641, 0.6709, 0.7518], ["O", 0.7925, 0.6026, 0.801], ["O", 0.587, 0.803, 0.9607]]}, "definitions": "The barrier for holes is the channel's valence edge less the insulator's, and that for electrons is the insulator's conduction edge less the channel's. By our own rule, the glass's valence edge passes over one filled level for every 20 anions, which in oxides usually puts it 0.2 to 0.7 eV under the highest, and with nitrogen can put it further. Its conduction edge passes over up to as many empty levels that are spread over fewer than ten atoms.", "run_times": ["r²SCAN and HSE06 on the channel's crystal (4 atoms): 11 s on 16 vCPUs (Intel Xeon).", "melt, quench and vibrations of the glass with PET-MAD, 6 runs (102 atoms): 2,096 to 2,597 s each on 4 vCPUs (AMD EPYC).", "r²SCAN relaxation of the glass in the DFT code, 6 runs (102 atoms): 348 to 755 s each on 16 vCPUs (AMD EPYC).", "levels of the glass in the DFT code, once with HSE06 and twice with dielectric-dependent PBE0, 6 runs (102 atoms): 241 to 563 s each on 16 vCPUs (AMD EPYC).", "melt and quench of the insulator on the channel with PET-MAD, 10 runs (279 atoms): 862 to 1,894 s each on 16 vCPUs (AMD EPYC, Intel Xeon).", "r²SCAN relaxation of the stack in the DFT code, 10 runs (369 atoms): 432 to 1,360 s each on 16 vCPUs (AMD EPYC, Intel Xeon)."]}